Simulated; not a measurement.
{"formula": "Ti2Fe", "space_group": "Cmcm", "property": "Bader charges", "method": {"name": "r²SCAN, with Bader's analysis of the density", "program": "our DFT code", "known_error": "In our tests on over 100 crystals, our DFT code's and VASP's mean charges of an element differed by 0.01 e in the median, and by about 0.3 e at most, in perchlorates, where our DFT code's match a calculation with all the electrons."}, "notes": ["Sites are numbered by element in the order of the structure's list, and are given only where an element's atoms differ by 0.05 e or more.", "A Bader charge is not an oxidation state: in a salt it's usually smaller, and in an alloy it also counts how the atoms share the space.", "Our own script averages the atoms' charges, and gives any maximum of the density on a bond between two like atoms of a non-metal or metalloid to those atoms.", "Electrons between the atoms, as in an electride, count as an atom's unless the density has a maximum there.", "The remaining notes are on the crystal's structure and ground state.", "r²SCAN puts the magnetic metals Cr, Fe and Co too low in energy beside many of their compounds, so one that has been made can seem unstable, most of all where that element is among its competing phases.", "r²SCAN can give a metal moments that are too large, or that the real one lacks, and can choose the wrong order."], "structure": {"cell": {"a": 3.053, "b": 13.014, "c": 4.347}, "sites": [["Ti", "4c", 0, 0.0771, 0.25], ["Ti", "4c", 0, 0.7716, 0.25], ["Fe", "4c", 0, 0.4217, 0.25]], "relaxed_in": "r²SCAN", "starting_structure": "a calculated one from the Open Quantum Materials Database"}, "values": {"mean_charges_e": {"Ti": 0.81, "Fe": -1.61}, "charges_of_unlike_sites_e": {"Ti1": 1.12, "Ti2": 0.49}, "mean_basin_volumes_Å3": {"Ti": 12.3, "Fe": 18.6}}, "ground_state": {"method": "r²SCAN", "program": "our DFT code", "energy_above_hull_meV_per_atom": 34, "magnetic_order": "antiferromagnetic"}, "run_times": {"this_property": ["Our DFT code, r²SCAN single point with Bader charges (12 atoms, 560 k-points, spin-polarised): 41 s on 16 vCPUs (AMD EPYC)."]}}